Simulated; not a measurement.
{"formula": "HgZnSe2", "space_group": "I-42d", "property": "band gap", "method": {"name": "HSE06, without phonons or spin–orbit coupling, but for the values that name the coupling", "program": "dft", "known_error": "In our tests on 150 semiconductors to which it gave 1 to 4 eV, HSE06 missed the measured gap by 0.3 eV on average, and was up to about 1 eV too narrow in ionic ones."}, "notes": ["The change that spin–orbit coupling makes to the gap is from HSE06 made self-consistent with it.", "In our tests on 16 gaps under 4 eV, HSE06 with the coupling was 0.2 eV narrower than measured on average, and it can be 1 eV narrower in an ionic crystal."], "caution": "The crystal's structure or ground state is in some doubt; see the notes after the results.", "values": {"band_gap_eV": 1.0, "gap_type": "direct", "valence_top_at": "Γ", "conduction_bottom_at": "Γ", "least_direct_gap_eV": 1.0, "band_gap_with_spin_orbit_eV": 0.89, "least_direct_gap_with_spin_orbit_eV": 0.89}, "structure": {"cell": {"a": 5.914, "c": 11.631}, "sites": [["Hg", "4a", 0, 0, 0], ["Zn", "4b", 0, 0, 0.5], ["Se", "8d", 0.2815, 0.25, 0.125]], "relaxed_in": "r²SCAN+rVV10", "starting_structure": "a calculated one from the Alexandria database"}, "ground_state": {"method": "r²SCAN+rVV10", "program": "dft", "energy_above_hull_meV_per_atom": 17, "band_gap_eV": 0.44, "band_gap_with_spin_orbit_eV": 0.36, "magnetic_order": "none"}, "notes_on_the_results": {"notes": ["The coupling changes the ground state's gap, and its direct gaps on average, by so little that the bands are taken not to be inverted by it.", "The remaining notes are on the crystal's structure and ground state.", "Learned potentials relaxed some other structures of this formula and put them higher, and DFT didn't calculate them, so one may still be lower."]}, "run_times": {"this_property": ["HSE06 single point (8 atoms, 75 k-points): 18 s on 16 vCPUs (AMD EPYC).", "HSE06+SOC single point (8 atoms, 75 k-points): 2.5 min on 16 vCPUs (AMD EPYC).", "Together these used 44 vCPU-minutes."]}}